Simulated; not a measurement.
{"title": "A matched pair for the selective deposition of Mo: Mo(CO)₆, with no inhibitor, on Mo(110) and on H-terminated SiC", "precursor": "Mo(CO)₆ [hexacarbonylmolybdenum]", "co-reactant": "H₂ [hydrogen]", "series": ["Selective deposition: each precursor, with no inhibitor, on two surfaces. The first is bare Mo(110), and the second is 4H-SiC(0001), with one H on each top Si atom", "Selective deposition: Mo(CO)₆ [hexacarbonylmolybdenum], with no inhibitor, on two surfaces. The first is bare Mo(110), and the second is each member in turn"], "method": "Plane-wave PAW DFT, on periodic slabs. Learned potentials quenched any glass and proposed the poses and paths, and r²SCAN+rVV10 refined the lowest, so it gives the structures, bond lengths and charges. The other functionals' energies are single points on those structures, with hybrids only where the slab has a gap. A lower pose or path may exist, and only a few sorts of first reaction were searched.", "known_errors": "Such calculations failed our test of whether they predict a measured selectivity. A kinetic rule, which we fixed beforehand, turned their energies into a call of growth on one surface, on the other, or with no selectivity. It was right for 22 of 50 published cases (44%), where always saying “no selectivity” is right for 25. Of the 25 selective cases it got 6 and had 3 backwards, and it called 9 of the other 25 selective. Where all the functionals agreed it was right for 19 of 38. On 24 further cases it got 11, as does that same guess. This tests the slabs, the energies and that rule together, and says nothing of any one energy's accuracy. The simpler comparisons of rates that are given here weren't tested themselves, and neither they nor the methods' agreement should be read as a forecast of whether or where a film grows. Each surface is one small, ideal patch, which is taken to stay as it is. A rate is that of the most reactive site that was found, however scarce, so a face with few such sites can seem as reactive as one with many. Steps, grain boundaries, dirt, later reactions, the precursor's decomposition in the gas and the growth of nuclei are left out, so a ratio of first steps' rates isn't a film's selectivity. This method's transition states missed our check against measurements: r²SCAN+rVV10 put 18 of 19, mostly of small molecules on silicon and metals, lower against the gas than experiments do, and was off by 0.38 eV on average (76% of their mean size, or 3.7 decades in a rate at 250 °C), and rev-vdW-DF2 by 0.30 eV (59%). A second check judged r²SCAN+rVV10's mean errors by pass marks that we fixed beforehand. Its measurements are mostly of small molecules, and its desorptions mostly of weakly bound ones, near 200 K. The 55 free-energy barriers to desorption from metals were 22% off, mostly too high, which passes, but is no better than guessing one value for all (rev-vdW-DF2 was 30% off, mostly too low, and misses). Without Au and Ag r²SCAN+rVV10's error is 32%, which would miss. The 31 on bare oxides and graphite were 18% off, which passes (rev-vdW-DF2 was 29% off, and misses). The 20 prefactors of desorption were 1.5 decades off, mostly too high, which only just passes, but is no better than guessing one value for all. The 16 free-energy barriers to a first reaction on metals were 26% off, mostly too low, which misses (rev-vdW-DF2 was 26% off, mostly too low, and misses). The 14 free-energy barriers to a layer's decomposition on metals were 51% off, mostly too high, which misses, and is no better than guessing one value for all (rev-vdW-DF2 was 50% off, and misses). The worst was four times too high, in a perfect layer that left its fragments no free site, and 3 more layers gave no value. The 10 chances that a precursor reacts at a collision were 4.2 decades off, too high in 8, which misses, and is no better than guessing one value for all (rev-vdW-DF2 was 4.0 decades off, too high in 8, and misses). About half of those references are our estimates from the dose that saturates a face, whereas the calculation is for its best site. The 12 chances that H₂ or CH₄ reacts at a collision with a metal were 1.6 decades off, too high in 12, which passes (rev-vdW-DF2 was 1.0 decades off, too high in 10, and passes). The 43 full layers' densities were 27% off, which misses. On metals the outcome was right for 42 of 43 molecules that react on heating, and 18 of 27 that leave whole, which misses. Another 5 of its slowest cases hadn't ended. No rate was checked for a precursor of Mo, Ru or Hf, on a native oxide, or for any precursor on a layer.", "definitions": "Energies are electronic ones, in eV, with no zero-point term. A binding energy, a top and a reaction energy count from the surface and the molecule apart, and are negative where they lie lower. A reaction's top is its highest saddle, or what stands in for one, and its products may lie higher still. Its barrier is that top above the whole molecule's bound state, as it's given. No barrier was searched between that state and the gas or a path's start, so the desorption barrier is taken as the binding's size. A reaction's values are those of the site where its path was followed, and its product may lie lower at another. A table of the fastest reaction's rates takes each method's own fastest at each temperature. A star marks what is bound to the surface, and ·H a molecule or ligand that has taken up a hydrogen.", "rates": {"about": "Rates are by transition-state theory, from each named method's energies on r²SCAN+rVV10's structures, with a value for each temperature. The spread is the range of the methods' logarithms. rev-vdW-DF2 and optB88-vdW are close kin, so their agreement shows little. Gases are ideal, with their translation, rigid rotation, symmetry number and spin. Calculated vibrations are r²SCAN+rVV10's harmonic ones, of the whole molecule and of the surface's light atoms that it engages. A small imaginary one counts as real, and any under 50 cm⁻¹ is raised to that. Every site is taken to cover 0.2 nm², to match the calculated one, to ignore its neighbours and to trap each molecule that strikes it while it's empty. Desorption follows from that by detailed balance. “At once” marks a constant over kT/h, about 10¹³ s⁻¹, where this theory fails and no spread is given. A reaction's rate is how fast an unreacted site is converted for good, if that were its only reaction. A product can fall back until its by-product leaves, or until a further step uses it up, which is assumed to take a second. Only the time that a site spends unreacted is counted, so a rate can exceed that step's. An H atom that splits off an arriving molecule on a metal is assumed not to return. The rate includes the wait for a molecule, so it can't exceed the collisions, and methods that all reach that limit may still differ on the barrier. Tunnelling, other conformers and a weakly bound molecule's free gliding are left out, so the spread isn't the whole error. These are single steps on an ideal face, and not rates of growth.", "celsius": [150, 250, 350], "pressures_Pa": {"precursor": 10, "co-reactant": 100}}, "surfaces": {"Mo(110)": {"is": "bare Mo(110)", "work_function_eV": {"r²SCAN+rVV10": 4.74}}, "H-terminated SiC": {"is": "4H-SiC(0001), with one H on each top Si atom", "note": "It ends on a hexagonally stacked bilayer, which is one of this polytype's two sorts of terrace.", "slab's_band_edges_from_the_vacuum_eV": {"r²SCAN+rVV10": {"highest_filled": -6.14, "lowest_empty": -3.3}, "HSE06-D3(BJ)": {"highest_filled": -6.51, "lowest_empty": -3.08}}}}, "precursor_on_the_clean_surfaces": {"Mo(110)": {"cell": "1.12 nm², 64 atoms before the gas, 3×3 k-points and 540 eV", "doubts": ["Some of these results are doubtful; see the notes after them."], "whole_molecule": {"held_by": "9 bonds between its C and the face's Mo, 4 bonds between its Mo and the face's Mo and 5 bonds between its O and the face's Mo", "shortest_distances_Å": {"its C to the face's Mo": 2.02, "its Mo to the face's Mo": 2.69, "its O to the face's Mo": 2.12}, "its_most_stretched_bond": "Mo–C, by 22%", "bader_charge_of_the_bound_molecule_e": -3.18, "binding_energy_eV": {"r²SCAN+rVV10": -5.35, "rev-vdW-DF2": -4.77, "optB88-vdW": -4.51, "spread": "0.84 eV (16%)"}, "vibrations": "calculated", "desorption": {"log10_prefactor_per_second_at_250_C": 20.0, "log10_rate_constant_per_second": {"r²SCAN+rVV10": [-44.3, -32.0, -23.7], "rev-vdW-DF2": [-37.4, -26.4, -19.0], "optB88-vdW": [-34.3, -23.9, -16.9], "spread": [10.0, 8.1, 6.8]}}}, "fastest_reaction_by_r²SCAN+rVV10_at_250_C": {"equation": "Mo(CO)₆ → Mo(CO)₅* + CO*", "doubts": ["Some of these results are doubtful; see the notes after them."], "sort": "scission of its Mo–CO bond", "lengths_at_its_top_Å": {"Mo–C, parting": 2.7}, "bader_charge_of_the_gas's_atoms_at_its_end_e": -3.06, "barrier_eV": {"r²SCAN+rVV10": 0.04, "rev-vdW-DF2": 0.15, "optB88-vdW": 0.19, "spread": "0.15 eV"}, "top_eV": {"r²SCAN+rVV10": -5.31, "rev-vdW-DF2": -4.62, "optB88-vdW": -4.32, "spread": "0.99 eV (19%)"}, "reaction_energy_eV": {"r²SCAN+rVV10": -5.92, "rev-vdW-DF2": -5.3, "optB88-vdW": -5.03, "spread": "0.89 eV (15%)"}, "vibrations": "calculated", "log10_prefactor_per_second_at_250_C": 12.5, "notes_on_the_results": {"doubts": ["One of its bonds parts where no saddle was located, so its saddle is that of another stage.", "Its reaction energy is that of a lower form of the product, to which no way was calculated."]}}, "log10_rate_of_the_fastest_reaction_per_site_per_second": {"r²SCAN+rVV10": [4.2, 4.1, 4.1], "rev-vdW-DF2": [4.2, 4.1, 4.1], "optB88-vdW": [4.2, 4.1, 4.1], "spread": [0.0, 0.0, 0.0]}, "notes_on_the_results": {"doubts": ["The bound molecule has a bond far longer than in the gas (Mo–C, by 22%), so it's only loosely called whole."]}}, "H-terminated SiC": {"cell": "0.98 nm², 120 atoms before the gas, 1×1 k-points and 540 eV", "whole_molecule": {"held_by": "no bond or hydrogen bond, going by distances", "shortest_distances_Å": {"its O to the face's H": 2.8}, "bader_charge_of_the_bound_molecule_e": -0.03, "binding_energy_eV": {"r²SCAN+rVV10": -0.29, "rev-vdW-DF2": -0.26, "optB88-vdW": -0.4, "HSE06-D3(BJ)": -0.43, "ωB97M-V": -0.36, "spread": "0.17 eV (59%)"}, "vibrations": "calculated", "desorption": {"log10_rate_constant_per_second": {"r²SCAN+rVV10": ["at once", "at once", "at once"], "rev-vdW-DF2": ["at once", "at once", "at once"], "optB88-vdW": [12.9, "at once", "at once"], "HSE06-D3(BJ)": [12.6, "at once", "at once"], "ωB97M-V": ["at once", "at once", "at once"]}}}, "fastest_reaction_by_r²SCAN+rVV10_at_250_C": {"equation": "Mo(CO)₆ → Mo(CO)₅* + CO", "doubts": ["Some of these results are doubtful; see the notes after them."], "sort": "loss of its CO to the gas", "lengths_at_its_top_Å": {"Mo–C, parting": 3.52}, "barrier_eV": {"r²SCAN+rVV10": 1.59, "rev-vdW-DF2": 1.58, "optB88-vdW": 1.5, "HSE06-D3(BJ)": 1.47, "ωB97M-V": 1.41, "spread": "0.18 eV (11%)"}, "top_eV": {"r²SCAN+rVV10": 1.3, "rev-vdW-DF2": 1.32, "optB88-vdW": 1.1, "HSE06-D3(BJ)": 1.04, "ωB97M-V": 1.05, "spread": "0.28 eV (22%)"}, "reaction_energy_with_the_by_product_in_the_gas_eV": {"r²SCAN+rVV10": 0.94, "rev-vdW-DF2": 0.97, "optB88-vdW": 0.79, "HSE06-D3(BJ)": 0.62, "ωB97M-V": 0.63, "spread": "0.35 eV (37%)"}, "desorption_barrier_of_the_by_product_eV": {"r²SCAN+rVV10": 0.15, "rev-vdW-DF2": 0.15, "optB88-vdW": 0.21, "HSE06-D3(BJ)": 0.19, "ωB97M-V": 0.17, "spread": "0.06 eV (40%)"}, "vibrations": "calculated", "log10_prefactor_per_second_at_250_C": 13.9, "notes_on_the_results": {"doubts": ["Its saddle is very loose, or another motion's."]}}, "log10_rate_of_the_fastest_reaction_per_site_per_second": {"r²SCAN+rVV10": [-14.9, -11.8, -9.7], "rev-vdW-DF2": [-15.1, -12.0, -9.8], "optB88-vdW": [-12.5, -9.9, -8.0], "HSE06-D3(BJ)": [-11.8, -9.3, -7.6], "ωB97M-V": [-11.9, -9.4, -7.6], "spread": [3.3, 2.7, 2.2]}}}, "co_reactant_on_the_clean_surface": {"Mo(110)": {"cell": "1.12 nm², 64 atoms before the gas, 3×3 k-points and 510 eV", "whole_molecule": {"held_by": "2 bonds between its H and the face's Mo", "shortest_distances_Å": {"its H to the face's Mo": 1.88}, "its_most_stretched_bond": "H–H, by 17%", "bader_charge_of_the_bound_molecule_e": -0.17, "binding_energy_eV": {"r²SCAN+rVV10": -0.5, "rev-vdW-DF2": -0.4, "optB88-vdW": -0.35, "spread": "0.15 eV (30%)"}, "vibrations": "calculated", "desorption": {"log10_prefactor_per_second_at_250_C": 14.5, "log10_rate_constant_per_second": {"r²SCAN+rVV10": [9.2, 10.2, 10.9], "rev-vdW-DF2": [10.3, 11.1, 11.7], "optB88-vdW": [10.9, 11.6, 12.1], "spread": [1.7, 1.4, 1.2]}}}, "fastest_reaction_by_r²SCAN+rVV10_at_250_C": {"equation": "H₂ → H* + H*", "sort": "scission of its H–H bond", "lengths_at_its_top_Å": {"H–H, parting": 1.06}, "bader_charge_of_the_gas's_atoms_at_its_end_e": -0.98, "barrier_eV": {"r²SCAN+rVV10": 0.05, "rev-vdW-DF2": 0.07, "optB88-vdW": 0.08, "spread": "0.03 eV"}, "top_eV": {"r²SCAN+rVV10": -0.45, "rev-vdW-DF2": -0.34, "optB88-vdW": -0.27, "spread": "0.18 eV (40%)"}, "reaction_energy_eV": {"r²SCAN+rVV10": -1.62, "rev-vdW-DF2": -1.41, "optB88-vdW": -1.33, "spread": "0.29 eV (18%)"}, "vibrations": "calculated"}, "log10_rate_of_the_fastest_reaction_per_site_per_second": {"r²SCAN+rVV10": [6.3, 6.2, 6.2], "rev-vdW-DF2": [6.3, 6.2, 6.1], "optB88-vdW": [6.2, 6.2, 6.1], "spread": [0.1, 0.0, 0.1]}}}, "comparison": {"about": "These are calculated steps on ideal slabs, and no forecast of whether or where a film grows, even where the methods agree. A rule that we built on such steps called 22 of 50 published cases of selective deposition rightly (44%), where always saying “no selectivity” gets 25. What follows comes from the same states as the rates above. The precursor's uptake is how often an empty site gains it for at least a second. Where the bound molecule stays that long, every collision is assumed to count, less any that a calculated saddle before that state turns back. Otherwise it's the collisions times the chance of its likeliest reaction that leaves its central atom there. It has a range where a product can fall back or carry that atom off, or where the whole molecule, if it ignored its neighbours, would fill most sites but leaves within a second, as the further step that uses that state up takes a second or no time. Where r²SCAN+rVV10 has a by-product leave within that second, its calculated exit is the further step, and gives no range.", "log10_of_the_precursor's_uptake_on_Mo(110)_over_that_on_H-terminated SiC": {"r²SCAN+rVV10": [19.1, 16.0, 13.8], "rev-vdW-DF2": [19.3, 16.1, 13.9], "optB88-vdW": [16.7, 14.0, 12.1], "spread": [2.6, 2.1, 1.8]}, "at_250_C": "By r²SCAN+rVV10, on Mo(110) the precursor binds by 5.4 eV and stays, and is assumed to be taken up at every collision, which is an upper limit, as any barrier on its way in is left out. On Mo(110) its bound state already has a bond far longer than in the gas, and so is partly reacted. On H-terminated SiC the precursor is taken up by reacting (Mo(CO)₆ → Mo(CO)₅* + CO), at under 10^-10 s⁻¹. On H-terminated SiC that reaction may have an easier way than the one that is given, so the rate may be too low. Its calculated uptake is at least tenfold faster on Mo(110) by all 3 methods."}, "run_times": {"about": "Measured hours of all the calculations that this pair draws on, most of which other records share. A card is a GPU.", "programs": ["dft", "dft", "PET-MAD-S 1.6.0", "simple-dftd3 1.7"], "r²SCAN+rVV10": {"core_hours": 202.85}, "rev-vdW-DF2": {"core_hours": 16.35}, "optB88-vdW": {"core_hours": 15.04}, "HSE06-D3(BJ)": {"core_hours": 11.3}, "ωB97M-V": {"core_hours": 27.89, "card_hours": 0.01}, "searches, and other runs": {"core_hours": 67.21, "card_hours": 0.05}}}